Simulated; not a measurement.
{"formula": "Dy(IO3)3", "space_group": "P2_1/c", "property": "point defect", "of": {"defect": "Yb on Dy's site"}, "method": {"name": "r²SCAN supercell at one k-point, searched from several starting structures in PBEsol, corrected for its size, and set against HSE06's band edges", "program": "VASP 6.6.1, with our DFT code for the band edges and the permittivity, and pydefect 0.10.1 for the correction", "known_error": "Levels of a 4f shell weren't checked against measurement, but in r²SCAN Eu's lay 1.1 and 2.9 eV nearer the valence band, in two crystals, than an empirical model of spectra puts them; formation energies were 0.5 eV off for Schottky and Frenkel pairs, nearly all in halides, and a like calculation of neutral oxygen vacancies was 0.8 eV off."}, "notes": ["Charges from +3 to −1 were calculated, in a supercell of 104 atoms whose images lie 11.1 Å apart. There, at one mean-value k-point, away from Γ, VASP relaxed 14 defect structures with PBEsol, and then, with r²SCAN, the best at each charge that the defect held. A relaxation stops, often at its first step in the second functional, once it is predicted to gain under 4 meV more in the first or 8 meV in the second, and that gain is counted. One that runs out of steps may have up to 50 meV left. The size correction (after Kumagai and Oba) uses a static permittivity of 8.3 to 9.8 by axis.", "Only the nearest neighbours are listed, so longer bonds may be left out.", "The remaining notes are on the crystal's structure and ground state.", "Dy is calculated as trivalent, with its 4f electrons held in the core, so their moment and levels are left out. Its PAW file is pslibrary's, regenerated with an added f projector that was set by agreement with VASP.", "The gap in r²SCAN is usually too narrow, but the 4f levels that are left out, above all Pr's and Tb's, can really lie inside a wide gap, and make the real one narrower still.", "The ground state's values with spin–orbit coupling are our DFT code's without it, plus the changes that VASP finds in r²SCAN, since our DFT code can't add it with our PAW files that hold 4f electrons in the core."], "caution": "Some of these results are doubtful; see the notes after them.", "structure": {"cell": {"a": 7.072, "b": 8.544, "c": 13.354, "beta": 99.3}, "sites": [["Dy", "4e", 0.17, 0.2426, 0.1452], ["I", "4e", 0.1641, 0.704, 0.1107], ["I", "4e", 0.2683, 0.025, 0.8894], ["I", "4e", 0.3298, 0.5448, 0.8558], ["O", "4e", 0.0206, 0.5268, 0.3893], ["O", "4e", 0.0313, 0.167, 0.4915], ["O", "4e", 0.1503, 0.6971, 0.8233], ["O", "4e", 0.1489, 0.5236, 0.1807], ["O", "4e", 0.2217, 0.2119, 0.8234], ["O", "4e", 0.3221, 0.0847, 0.0201], ["O", "4e", 0.3369, 0.0307, 0.2296], ["O", "4e", 0.3664, 0.6633, 0.0474], ["O", "4e", 0.4675, 0.1716, 0.6399]], "relaxed_in": "r²SCAN", "starting_structure": "a calculated one from the Materials Project"}, "values": {"stable_charges": null, "transition_levels": null, "formation_energy_with_fermi_level_at_valence_band_top_eV": null, "formation_energy_with_fermi_level_in_mid_gap_eV": null}, "ground_state": {"method": "r²SCAN", "program": "our DFT code", "energy_above_hull_meV_per_atom": 0, "magnetic_order_without_4f_moments": "none"}, "notes_on_the_results": {"notes": ["The band edges are HSE06's, by our DFT code, 4.9 eV apart. Aligned by the mean electrostatic potential, HSE06's valence-band top lies 0.59 eV below r²SCAN's, and its conduction-band bottom 0.37 eV above r²SCAN's, whose gap is 3.94 eV with the supercell's settings. These values leave out spin–orbit coupling, which narrows the ground state's gap by 0.05 eV. The 4f electrons of Dy are held in the core, so any band edge, level or trapping that they would bring is left out. Unless it is said below, a deep level stays put while those edges move, so its depth changes by that edge's shift.", "The defect's levels aren't settled, since at a charge of +3, +2, +1, 0 and −1 a run didn't finish or didn't settle.", "The study goes on without counting those runs of the defect, so none of the numbers below is settled. That leaves no calculated state at a charge of +3, +2 and −1, though one there may be stable. It may lie far lower, so any formation energy below may be far too high, and any charge beyond those that were calculated is a guess. The states that are counted give no level in the gap.", "At a charge of 0, with one unpaired electron and 94% of the atoms' spin on one Yb, it has 8 O at 2.22 to 2.54 Å, where Dy had 8 O at 2.24 to 2.52 Å.", "Formation energy, not settled: 0.11 eV with the Fermi level in mid-gap (0.11 eV at the valence-band top and 0.11 eV at the conduction-band bottom), with chemical potentials, counted from the elements at 0 K, of −8.78 eV for Yb and −10.07 eV for Dy, in equilibrium with I₂ gas at 1000 K and 1 bar, solid DyO(IO₃) (structure by analogy) and solid Yb₆IO₁₂ (structure by analogy). By these energies the crystal can't form from I₂ and O₂ at 1000 K and 1 bar (−1.06 eV for I and −1.10 eV for O), so the growth that needs the least of those gases is taken, whether or not it is the best. The competing phases have Dy only as trivalent, so a real phase with another valence could raise the defect's least cost.", "At a charge of +3, +2, +1, 0 and −1 at least one starting structure didn't settle, or rearranged the whole cell, and is left out. Where Yb has a partly filled d or f shell, its levels are less sure, since r²SCAN misplaces such a shell. Spin–orbit coupling is left out, though it is strong in the f shell of Yb.", "Another form of this crystal is 5 meV per atom lower, so this one may be unstable to a distortion that this supercell can't hold."]}, "run_times": {"this_property": ["Our DFT code, r²SCAN single point (52 atoms, 18 k-points): 11 s on 16 vCPUs (AMD EPYC).", "Our DFT code, HSE06 single point with band energies (52 atoms, 12 k-points, bands at 3 k-points): 6.0 min on 32 vCPUs (AMD EPYC).", "Our DFT code, r²SCAN single point with band energies (52 atoms, 24 k-points, bands at 4 k-points): 29 s on 16 vCPUs (AMD EPYC).", "Our DFT code, r²SCAN DFPT Γ-point phonons, permittivity and Born charges with their ground state (52 atoms, 18 k-points, 32-point k-mesh for the field's response in a reduced basis): 1.8 h on 16 vCPUs (AMD EPYC).", "pydefect, finite-size charge corrections, 2 runs: 2 to 3 s each on 4 vCPUs.", "Its runs, timed or not, include those on the perfect crystal, and any on an element, but not those behind its hull of competing phases."]}}